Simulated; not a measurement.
{"formula": "CaY2PdO6", "space_group": "P2_1/c", "property": "refractive index and optical absorption", "method": {"name": "r²SCAN by independent particles, moved to HSE06's gap, without excitons, local fields, phonons or spin–orbit coupling", "program": "dft", "known_error": "In our tests on 54 crystals with direct gaps over 1.2 eV, it missed the refractive index measured below the gap by 3% on average, while Abbe numbers were about a quarter too high, and absorption near the edge was often only half the measured."}, "notes": ["If this gap lies between the filled and the empty d levels of Pd, excitations within that shell can absorb light far below it.", "The onsets share the error of HSE06's gap. We have no test on such crystals, and in our tests on nine compounds of Pd, Pt or Ir without moments, none an oxide, fluoride or chloride, HSE06 missed the measured gap by 0.3 eV on average, either way.", "Coordinates of k are in the reciprocal axes of the conventional cell.", "The remaining notes are on the crystal's structure and ground state.", "In our tests on compounds of Rh, Ir, Pd, Pt or Au with oxygen or a halogen, the gap in r²SCAN was typically 30 to 50% narrower than HSE06's, which may itself be too wide."], "caution": "The crystal's structure or ground state is in some doubt; see the notes after the results.", "values": {"refractive_index_at_long_wavelengths": 2.18, "electronic_permittivity": 4.74, "refractive_index_at_589_nm": 2.26, "refractive_index_at_589_nm_by_polarisation": {"perpendicular to the ab plane": 2.24, "along a": 2.25, "along b": 2.28}, "birefringence_at_long_wavelengths": 0.04, "birefringence_at_589_nm": 0.038, "abbe_number": 19, "onset_of_direct_absorption_at_1_per_μm_eV": 3.69, "onset_above_band_gap_eV": 0.16, "onset_of_direct_absorption_at_10_per_μm_eV": 3.96, "direct_absorption_at_589_nm_per_μm": 0, "efficiency_of_an_ideal_solar_cell_0.5_μm_thick_by_direct_absorption_percent": 0.6}, "structure": {"cell": {"a": 5.441, "b": 5.82, "c": 9.636, "beta": 124.69}, "sites": [["Y", "4e", 0.2643, 0.066, 0.7421], ["Ca", "2a", 0, 0, 0], ["Pd", "2d", 0.5, 0, 0.5], ["O", "4e", 0.1309, 0.0724, 0.2698], ["O", "4e", 0.2554, 0.6765, 0.0567], ["O", "4e", 0.4132, 0.2121, 0.0826]], "relaxed_in": "r²SCAN", "starting_structure": "a guess, made by putting other elements into a known structure and scaling its cell"}, "ground_state": {"method": "r²SCAN", "program": "dft", "energy_above_hull_meV_per_atom": 62, "magnetic_order": "none"}, "notes_on_the_results": {"notes": ["Every transition is moved up by 1.37 eV, which makes the least direct gap 3.66 eV, as in HSE06. The band gap in HSE06 is 3.53 eV, and without phonons nothing is absorbed between the two.", "The transition across r²SCAN's least direct gap, at the zone-boundary point k = (0.5, 0.5, −0.5), is forbidden or nearly so: its Kane energy 2|p|²/m is under 0.01 eV. The first transition at that point whose mean Kane energy is 1 eV or more lies 1.25 eV higher.", "Some polarisation reaches 1 per μm at 3.67 eV, and at 3.77 eV all of them do, a spread of 0.11 eV. The first polarisation lies nearly perpendicular to the ab plane and the last at 5° from a, 88° apart.", "Up to 11 eV, the mean ε₂, smoothed, has peaks of 6.2 at 5.6 eV, 5.1 at 7.1 eV and 4.7 at 9.3 eV.", "The remaining notes are on the crystal's structure and ground state.", "The crystal's relaxation moved far from the starting structure."]}, "run_times": {"this_property": ["HSE06 single point with band energies (20 atoms, 36 k-points, bands at 6 k-points): 40 s on 16 vCPUs (AMD EPYC).", "r²SCAN single point with independent-particle optics, 2 runs (20 atoms, 72 k-points): 25 s (1 k-point for the optics, 68 empty bands) and 7.2 min (97 empty bands) on 4 vCPUs (AMD EPYC).", "Together these used 41 vCPU-minutes."]}}